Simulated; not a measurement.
{"formula": "K2TlUS4", "space_group": "P2/m", "property": "effective masses", "method": {"name": "r²SCAN+rVV10 without spin–orbit coupling or phonons, as the bare bands' conductivity masses, averaged over each edge's carriers at 300 K", "program": "The DFT code and BoltzTraP2 26.3.1"}, "notes": ["A carrier's mass is the harmonic mean over directions.", "The distance to the next band is the least at one k-point, among the states within 0.1 eV of the edge.", "The moments are held in their order, which a real crystal may have lost at 300 K. Another order, even of nearly the same energy, can halve or double a heavy mass.", "Values are capped at 50 mₑ. A heavier mass is only rough, and the interpolation's noise can make it far too light.", "In reality an actinide's 5f bands are much changed by spin–orbit coupling and by correlation, which are left out, so the figures for any edge that is made of them are only a rough guide.", "The remaining notes are on the crystal's structure and ground state.", "A partly filled 5f shell has several states in r²SCAN, and a calculation can end in one that is up to 0.1 eV per atom above the lowest, with another gap and another ranking of the magnetic orders.", "The ground state's moments on uranium are the spins alone, without the orbital moments that spin–orbit coupling brings. The real moments on uranium, and their order, may be quite different, or they may vanish.", "r²SCAN puts the filled 5f levels of uranium too high and the empty ones too low, so the real gap may be much wider than r²SCAN's.", "With spin–orbit coupling a gap in r²SCAN+rVV10 is usually too narrow, so it needn't be nearer the real one than the gap without.", "r²SCAN+rVV10 can choose the wrong magnetic order, or give one to a crystal that really has none."], "caution": "Some of these results are doubtful; see the notes after them.", "values": {"electron_mass_mₑ": 30, "electron_masses_by_direction_mₑ": {"along b": 14, "at 2° from c": 45, "at 2° from the normal to the bc plane": "over 50"}, "electron_density_of_states_mass_mₑ": 17, "effective_density_of_conduction_states_at_300_K_per_cm3": 1.8e+21, "distance_to_the_next_conduction_band_of_its_spin_eV": 0.02, "hole_mass_mₑ": 1.0, "hole_masses_by_direction_mₑ": {"at 8° from c": 0.53, "along b": 1.2, "at 8° from the normal to the bc plane": 4.7}, "hole_density_of_states_mass_mₑ": 1.3, "effective_density_of_valence_states_at_300_K_per_cm3": 3.8e+19, "distance_to_the_next_valence_band_of_its_spin_eV": 0.11}, "structure": {"cell": {"a": 7.44, "b": 4.142, "c": 7.662, "beta": 108.72}, "sites": [["K", "1a", 0, 0, 0], ["K", "1f", 0, 0.5, 0.5], ["Tl", "1e", 0.5, 0.5, 0], ["U", "1g", 0.5, 0, 0.5], ["S", "2m", 0.2952, 0, 0.7065], ["S", "2n", 0.2971, 0.5, 0.2973]], "relaxed_in": "r²SCAN+rVV10", "starting_structure": "a calculated one from the Alexandria database"}, "ground_state": {"method": "r²SCAN+rVV10", "program": "dft", "energy_above_hull_meV_per_atom": 26, "magnetic_order": "antiferromagnetic"}, "notes_on_the_results": {"notes": ["Electrons: 14.0 mₑ along b, 44.9 at 2° from c and 200 at 2° from the normal to the bc plane, with a harmonic mean of 30.4. Their density-of-states mass, with all bands and valleys, is 17.3 mₑ. At the edge's own wavevector, the next band of its spin lies 0.26 eV higher. Among the states within 0.1 eV of the edge, that vertical distance falls to about 0.02 eV.", "The gap of these bands, 0.78 eV, is well under HSE06's, 1.59, so their edges may be other states than the real ones, or have other shapes.", "The magnetic cell is twice as large as the crystal's primitive cell. That folds the bands, so the next band can be the same one, brought from another wavevector."], "on_the_method": {"known_error": "We have no test on magnets or on bands as narrow as its electrons', whose masses depend strongly on the functional, and whose real carriers often hop as small polarons."}}, "run_times": {"this_property": ["r²SCAN+rVV10 single point with band energies, 6 runs (16 atoms, 105 k-points, spin-polarised): from 17 s (bands at 1 k-point) to 2.8 min (bands at 320 k-points) on 16 vCPUs (Intel Xeon), summing to 7.7 min.", "BoltzTraP2, band interpolation and Boltzmann transport (16 atoms, 10 bands, 548 irreducible k-points): 4 s on 4 vCPUs (AMD EPYC).", "Together these used 2.1 vCPU-hours."]}}